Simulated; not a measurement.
{"formula": "CoVSe4", "space_group": "Pmn2_1", "property": "relaxed structure and formation energy", "method": {"name": "r²SCAN+rVV10", "program": "dft", "known_error": "On layered crystals in our tests, it missed measured formation enthalpies by 0.08 eV per atom and volumes by 1.9% on average. Its competing phases and elements may have used any of our builds. Put on one zero, their energies agreed within 0.13 meV per atom in nine of ten, but about one magnetic run in fifty ended in another state."}, "notes": ["The hull is built from a list of measured and predicted phases of these elements, in the same method. Most of those were relaxed by a learned potential and then loosely by DFT, which in a few left the potential's cell as it was.", "In our tests the cohesive energies of 22 transition metals missed by 0.4 eV per atom on average, and a compound carries its elements' errors in proportion.", "The states at the Fermi level are averaged over about 0.1 eV.", "A label such as Co1 counts that element's sites, in the structure's order.", "The formation energy is relative to ferromagnetic fcc Co (lower in r²SCAN+rVV10 than its usual form), bcc V and trigonal Se.", "Without a U, r²SCAN+rVV10 can turn an insulating sulfide or selenide with moments into a metal, as r²SCAN did GaV₄S₈ in our tests, though most such metals had no gap in HSE06 either.", "r²SCAN+rVV10 can give a metal moments that are too large, or that the real one lacks, and can choose the wrong order."], "caution": "Some of these results are doubtful; see the notes after them.", "structure": {"cell": {"a": 3.372, "b": 11.495, "c": 12.006}, "sites": [["Co", "2a", 0, 0.0356, 0], ["Co", "2a", 0, 0.2393, 0.4964], ["V", "2a", 0, 0.5536, 0.0024], ["V", "2a", 0, 0.7564, 0.4962], ["Se", "2a", 0, 0.0599, 0.3982], ["Se", "2a", 0, 0.1818, 0.8616], ["Se", "2a", 0, 0.357, 0.1092], ["Se", "2a", 0, 0.3847, 0.6368], ["Se", "2a", 0, 0.5596, 0.3914], ["Se", "2a", 0, 0.6978, 0.8669], ["Se", "2a", 0, 0.8563, 0.0977], ["Se", "2a", 0, 0.9029, 0.6299]], "relaxed_in": "r²SCAN+rVV10", "before_relaxation": {"source": "a guess, made by putting other elements into a known structure and scaling its cell", "space_group": "Pmn2_1", "cell": {"a": 3.538, "b": 11.965, "c": 12.693}, "sites": [["Co", "2a", 0, 0.0354, 0], ["Co", "2a", 0, 0.2538, 0.493], ["V", "2a", 0, 0.553, 0.0043], ["V", "2a", 0, 0.7684, 0.4924], ["Se", "2a", 0, 0.0653, 0.4005], ["Se", "2a", 0, 0.1757, 0.8508], ["Se", "2a", 0, 0.3498, 0.1063], ["Se", "2a", 0, 0.3908, 0.6454], ["Se", "2a", 0, 0.5665, 0.3932], ["Se", "2a", 0, 0.6916, 0.8569], ["Se", "2a", 0, 0.8472, 0.0921], ["Se", "2a", 0, 0.9106, 0.6364]]}}, "values": {"formation_energy_eV_per_atom": -0.589, "energy_above_hull_meV_per_atom": 21, "cohesive_energy_eV_per_atom": 4.04, "band_gap_eV": 0.0, "states_at_fermi_level_per_eV_per_atom": 0.28, "unenhanced_sommerfeld_coefficient_mJ_per_K2_per_mol_of_atoms": 0.66, "density_g_per_cm3": 6.08, "volume_Å3_per_atom": 19.39, "magnetic_order": "ferromagnetic", "kind_of_order_is_decided_in_this_method": false, "net_moment_μB_per_formula_unit": 0.36, "dimensions_of_bonding": 2, "is_polar": true, "nearest_neighbours_Å": {"V–Se": 2.32, "Co–Se": 2.35}, "neighbours": {"Co1 and Co2": "6 Se at 2.35 to 2.40 Å and 2 V at 2.92 to 2.93 Å [CoSe₆ octahedron, angles 81 to 104°]", "V1 and V2": "6 Se at 2.32 to 2.60 Å and 2 Co at 2.92 to 2.93 Å [VSe₆ octahedron, uneven bonds, angles 79 to 105°]", "Se1 and Se7": "3 Co at 2.35 to 2.38 Å", "Se2 and Se4": "1 Co at 2.36 to 2.37 Å and 2 V at 2.44 Å", "Se3 and Se5": "3 V at 2.51 to 2.60 Å", "Se6 and Se8": "1 V at 2.32 to 2.33 Å and 2 Co at 2.40 Å"}, "shortest_distances_of_other_pairs_Å": {"Co–Co": 3.37, "V–V": 3.37}, "lowest_mixture_of_other_formulas": [{"formula": "CoSe2", "space_group": "Pnnm", "share_of_atoms": 0.5, "formation_energy_eV_per_atom": -0.363, "structure_is_from": "the Materials Project"}, {"formula": "V5Se8", "space_group": "C2/m", "share_of_atoms": 0.374, "formation_energy_eV_per_atom": -0.987, "structure_is_from": "the Materials Project"}, {"formula": "V2Se9", "space_group": "C2/c", "share_of_atoms": 0.126, "formation_energy_eV_per_atom": -0.471, "structure_is_from": "the Materials Project"}], "energy_above_that_mixture_meV_per_atom": 21}, "notes_on_the_results": {"notes": ["DFT reaches this structure both by itself and after a learned potential has taken the relaxation's first steps. No distortion of lower symmetry was looked for, except any that an order of spins or orbitals brings, so the crystal may be unstable against one.", "Through its 6 Se, each Co shares edges with 4 Co and 2 V. Through its 6 Se, each V shares edges with 2 Co and 4 V.", "The strongest bonds, judged by their lengths, form layers, and the shortest contact between those is Se–Se at 3.55 Å.", "Another structure of this formula, one from Alexandria in space group Cm, lies 10 meV per atom above the crystal.", "The magnetic order is undecided, since the lowest states are too close to rank with confidence."]}, "run_times": {"relaxation_and_ground_state": ["The learned potential PET-OMat, first guess at the structure, which DFT may not use (24 atoms): 14 s on 4 vCPUs (AMD EPYC).", "r²SCAN+rVV10 single point, 24 runs: from 21 s (24 atoms, 99 k-points, light settings) to 4.3 min (48 atoms, 54 k-points, spin-polarised, light settings) on 16 vCPUs, summing to 28 min.", "r²SCAN+rVV10 relaxation, 7 runs (24 atoms, spin-polarised): from 82 s (32 k-points, 7 steps) to 4.8 min (84 k-points, 11 steps) on 16 vCPUs (Intel Xeon), summing to 21 min.", "r²SCAN+rVV10 single point, 5 runs (24 atoms, spin-polarised): from 3.2 min (56 k-points, light settings) to 16 min (99 k-points, light settings) on 16 vCPUs (Intel Xeon), summing to 43 min.", "r²SCAN+rVV10 single point with band energies (24 atoms, 180 k-points, bands at 129 k-points, spin-polarised): 2.0 min on 16 vCPUs (AMD EPYC).", "Together these used 25 vCPU-hours."]}}